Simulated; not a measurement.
{"formula": "KPb2Cl5", "space_group": "P2_1/c", "property": "effective masses", "method": {"name": "r²SCAN+rVV10 without spin–orbit coupling or phonons, as the bare bands' conductivity masses, averaged over each edge's carriers at 300 K", "program": "The DFT code and BoltzTraP2 26.3.1", "known_error": "Without spin–orbit coupling, masses in compounds of Tl, Pb, Bi, Po or At can be far off, and in our tests on two lead chalcogenides were about four times the measured ones or more."}, "notes": ["A carrier's mass is the harmonic mean over directions.", "The distance to the next band is the least at one k-point, among the states within 0.1 eV of the edge.", "Spin–orbit coupling on its heavy atoms can change the masses markedly.", "Coordinates of k are in the reciprocal axes of the conventional cell.", "The remaining notes are on the crystal's structure and ground state.", "Without spin–orbit coupling, the gap in r²SCAN+rVV10 of a halide of Tl or Pb is typically about 10% too narrow.", "With spin–orbit coupling a gap in r²SCAN+rVV10 is usually too narrow, so it needn't be nearer the real one than the gap without."], "caution": "The crystal's structure or ground state is in some doubt; see the notes after the results.", "values": {"electron_mass_mₑ": 1.6, "electron_masses_by_direction_mₑ": {"along b": 1.2, "at 19° from a": 1.6, "at 19° from the normal to the ab plane": 2.2}, "electron_density_of_states_mass_mₑ": 3.3, "effective_density_of_conduction_states_at_300_K_per_cm3": 1.5e+20, "conduction_bottom_at": "near k = (0.06, 0.39, 0.33)", "distance_to_the_next_conduction_band_eV": 0.0, "hole_mass_mₑ": 2.3, "hole_masses_by_direction_mₑ": {"at 13° from the normal to the ab plane": 1.4, "along b": 2.9, "at 13° from a": 4.2}, "hole_density_of_states_mass_mₑ": 3.2, "effective_density_of_valence_states_at_300_K_per_cm3": 1.4e+20, "valence_top_at": "Γ", "distance_to_the_next_valence_band_eV": 0.05}, "structure": {"cell": {"a": 8.81, "b": 7.871, "c": 12.41, "beta": 89.99}, "sites": [["K", "4e", 0.0088, 0.0514, 0.3302], ["Pb", "4e", 0.2449, 0.5689, 0.4931], ["Pb", "4e", 0.5066, 0.0122, 0.3248], ["Cl", "4e", 0.0423, 0.1787, 0.0843], ["Cl", "4e", 0.2637, 0.689, 0.7223], ["Cl", "4e", 0.2701, 0.1559, 0.8113], ["Cl", "4e", 0.2747, 0.5386, 0.9988], ["Cl", "4e", 0.4571, 0.167, 0.0978]], "relaxed_in": "r²SCAN+rVV10", "starting_structure": "a measured one from the Crystallography Open Database"}, "ground_state": {"method": "r²SCAN+rVV10", "program": "dft", "energy_above_hull_meV_per_atom": 0, "magnetic_order": "none"}, "notes_on_the_results": {"notes": ["The remaining notes are on the crystal's structure and ground state.", "The crystal's relaxation moved far from the starting structure.", "The ground state's band edges weren't searched for again with spin–orbit coupling, so its gap with that may be too wide."]}, "run_times": {"this_property": ["r²SCAN+rVV10 single point with band energies, 7 runs (32 atoms, 18 k-points): from 9 s (bands at 2 k-points) to 94 s (bands at 320 k-points) on 16 vCPUs (AMD EPYC), summing to 6.4 min.", "BoltzTraP2, band interpolation and Boltzmann transport (32 atoms, 9 bands, 683 irreducible k-points): 11 s on 4 vCPUs (AMD EPYC).", "Together these used 1.7 vCPU-hours."]}}